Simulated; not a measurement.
{"formula": "CoPS3", "space_group": "C2/m", "property": "relaxed structure and ground state", "method": {"name": "PBEsol", "program": "dft", "in_general": "The crystal is relaxed with density functional theory in a plane-wave PAW code, using PBEsol, a GGA functional, with spin. DFT starts from a learned potential's guess (PET-MAD or PET-OMat) where that lies near the starting structure, and from the starting structure too where the guess goes far. A few collinear magnetic orders are tried wherever a moment survives, and the relaxation keeps the starting symmetry unless such an order lowers it. All this is at 0 K, for perfectly ordered crystals, without zero-point energy, spin–orbit coupling, a Hubbard U or long-range dispersion forces."}, "values": {"volume_Å3_per_atom": 17.48, "density_g_per_cm3": 3.54, "formation_energy_eV_per_atom": -0.31, "band_gap_eV": 0.0, "magnetic_order": "none"}, "structure": {"cell": {"a": 5.749, "b": 9.934, "c": 6.404, "beta": 107.13}, "sites": [["Co", "4g", 0, 0.167, 0], ["P", "4i", 0.4397, 0, 0.8178], ["S", "4i", 0.2028, 0, 0.2186], ["S", "8j", 0.2433, 0.1843, 0.7814]], "relaxed_in": "PBEsol", "starting_structure": "a calculated one from the Materials Project", "before_relaxation": {"space_group": "C2/m", "cell": {"a": 5.77, "b": 9.993, "c": 6.86, "beta": 106.34}, "sites": [["Co", "4g", 0, 0.1667, 0], ["P", "4i", 0.4443, 0, 0.8357], ["S", "4i", 0.2189, 0, 0.2182], ["S", "8j", 0.25, 0.1773, 0.7826]]}}, "notes_on_the_results": {"notes": ["Relaxed CoPS₃: space group C2/m, 10 atoms in the primitive cell, 17.48 Å³ per atom, 3.54 g/cm³", "Neighbours: Co has 6 S at 2.26 Å [CoS₆ octahedron, angles 86 to 98°]. P has 3 S (2 at 2.13 and 1 at 2.14 Å) and 1 P at 2.23 Å. S1 has 1 P at 2.14 Å and 2 Co at 2.26 Å. S2 has 1 P at 2.13 Å and 2 Co at 2.26 Å. The shortest Co–Co distance is 3.31 Å.", "The strongest bonds, judged by their lengths, form layers, and the shortest contact between those is P–S at 3.67 Å.", "Formation energy: −0.310 eV per atom, from ferromagnetic hcp Co (space group P6_3/mmc), black P (space group Cmce; measured enthalpies usually start from red P or else from white P, which lies higher) and orthorhombic S₈ (space group Fddd).", "Magnetism: no moments. No lower state came from starting with parallel or opposed spins.", "Band gap (PBEsol): none, as the valence and conduction bands overlap, by at least 0.43 eV. The density of states at the Fermi level, averaged over about 0.1 eV, is 0.28 per eV per atom."]}, "run_times": {"this_calculation": ["The learned potential PET-OMat, first guess at the structure, which DFT may not use (10 atoms): 9 s on 4 vCPUs (AMD EPYC).", "PBEsol single point, 12 runs (10 atoms): from 12 s (180 k-points, light settings) to 37 s (180 k-points, spin-polarised, light settings) on 4 vCPUs (Intel Xeon), summing to 4.0 min.", "PBEsol single point, 7 runs (20 atoms, spin-polarised, light settings): from 5 s to 23 s (both of those: 96 k-points) on 16 vCPUs, summing to 75 s.", "PBEsol relaxation, 4 runs (10 atoms): from 12 s to 31 s (both of those: 192 k-points, spin-polarised, 10 steps) on 16 vCPUs, summing to 74 s.", "PBEsol single point with band energies, 2 runs (10 atoms, 294 k-points): 10 s (bands at 376 k-points) and 22 s (bands at 1,312 k-points) on 16 vCPUs (Intel Xeon).", "PBEsol single point with band energies (10 atoms, 294 k-points, bands at 61 k-points): 23 s on 4 vCPUs (Intel Xeon).", "Together these used 67 vCPU-minutes."]}}